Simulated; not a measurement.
{"property": "capture of carriers at a defect's level", "host": "monoclinic HfO₂", "formula": "HfO2", "space_group": "P2_1/c", "defect": "N on a site of O", "symbol": "N_O", "level": "(+4/+3)", "lies_on": "site 2 of O's 2 kinds (3 Hf at a mean 2.08 Å in the crystal)", "method": "Every value is calculated by DFT, and not measured, in our plane-wave PAW DFT code. Each is under its method's name: the screened hybrid HSE06; DD-r²SCAN, which is r²SCAN with a share of 1/ε∞ = 0.22 of unscreened exact exchange; the middle-range hybrid HISS; or plain r²SCAN, whose gap is too narrow. The cell has 144 sites, on r²SCAN's lattice, with one mean-value k-point and smooth cutoffs centred on 510 eV (HSE06 and HISS) and 540 eV (DD-r²SCAN and r²SCAN). Each charge's start came from a search of many sites, shapes and spins in r²SCAN and HSE06, on an earlier build. HSE06 relaxed those starts. To find two states that a downhill path joins, one charge's structure is then given the other charge and relaxed. Each method relaxed both states at those spins, and followed each along the line through the minima, with closed shells kept unpolarised. Lower electronic states were searched for at both minima's structures, and not at the other points. The points take a looser SCF tolerance than the default, which moved a test's energy by under 0.2 meV. Where the carrier leaves its orbital on the defect, the difference of the two curves is extended as a straight line. Levels have Kumagai and Oba's correction (Phys. Rev. B 89, 195205), and count from that method's own band edges. The ions beyond the cell are added, as a second vibration that a point charge displaces, to the relaxation energies, Huang–Rhys factors, light, barriers and cross-sections. Cross-sections follow Alkauskas, Yan and Van de Walle (Phys. Rev. B 90, 075202), on each method's anharmonic curves. All take HSE06's electron–phonon coupling with the bands within 26 meV of the edge, uncorrected for the cell's charge, and a point charge's Sommerfeld factor at HSE06's harmonic mean mass. That analysis is by our own code. There is no spin–orbit coupling, dispersion term, vibrational entropy or narrowing of the gap by vibrations.", "lab_check": {"result": "This kind missed most of the marks that were set before it was compared with measurements. Only its levels passed. The figures are HSE06's, mostly for Si, Ge and GaN, and no gate oxide or silicon nitride was checked.", "levels": "Passed in HSE06 and DD-r²SCAN, and missed in the other two. 55 of 57 were found, and missed by 0.13 eV on average (10% of the gap), and by up to 0.67. DD-r²SCAN's missed by 0.13, HISS's by 0.18 and r²SCAN's by 0.28. Differences within a host missed by 0.14 eV, which is 90% of their mean size, though those over 0.2 eV had the right sign in 93% of pairs. The only three in oxides (Ga₂O₃ and ZnO) were all about 0.4 eV too shallow (34 to 71% of their depth). HSE06's gaps of GaN and AlN are 8% too narrow, and the other hybrids' 5 to 16% too wide. Oxides' gaps may be further off.", "relaxation_energies": "Missed. 20 were too large by 0.17 eV on average (53% of the measured mean), as an offset and not a factor, and the other hybrids' were larger still. In GaN about 0.07 eV of that comes from how the measured ones are defined. Changes within a host were good to 28%, and those over 0.1 eV had the right sign in 96% of pairs. Ten phonon energies were 37% too low, largely as they leave out the ions beyond the cell.", "light": "Missed. All 16 energies were too low, by 0.45 eV on average (17%; DD-r²SCAN's missed by 12% and HISS's by 11%) and by up to 1.3 in ZnO, though changes over 0.2 eV within a host all had the right sign. Ten widths in GaN were within 11% on average, but their order was unreliable.", "cross_sections": "Missed badly. 30 of 44 got a value. The 16 that release under three times their relaxation energy were off by a median factor of 10, and by up to 10⁵. The other 14 were off by a median factor of about 6,000, and by up to 10¹⁰ or more, nearly all too low, as were all 7 at attractive centres.", "barriers": "Missed. The cross-sections' own had a value for only 11, which missed by 0.02 eV on average, or as much as their size. Of the 16 classical barriers on the curves, 8 were under 0.1 eV, and the rest were 0.12 to 2.3 eV. So a high barrier or a small cross-section here doesn't show that the real capture is slow."}, "known_error": "A random sample, of 69 levels of 25 defects, was repeated in HSE06 in a cell about twice as large, at one k-point. In gaps over 2 eV the levels moved by 0.3% of the gap on average, the relaxation energies by 1.5% of their mean and the barriers by 5% of theirs. In narrower gaps those were 1.3%, 7% and 27%, the last mostly in a few cases. Cross-sections typically moved under twofold, but at worst by over 10⁵ (in Ge). By the later, fuller set of those repeats, about one in nine distances between the minima, and one in seven Huang–Rhys factors, moved by 10% or more. Searching 26 crossings in all coordinates changed their barriers by about 20% of their mean, and lowered 5 by over 0.1 eV. In a small cell, VASP's HSE06 repeated 172 sums of the two relaxation energies to 0.3% of their mean in the wider gaps, and to 0.5% in the narrower. In one more it ended in another electronic state, and was 55% higher. A barrier that rests on an extended curve is rough. Searching 61 defects again, with three times the random moves, found a lower state at 7 of their 183 stable charges (4%).", "definitions": "Q is the mass-weighted distance along the straight line from the higher charge's minimum (x = 0) to the lower's (x = 1). A charge's relaxation energy is its energy at the other's structure above its own minimum. Its phonon energy is from the cell's curvature along Q about that minimum, and its Huang–Rhys factor counts the phonons in its relaxation. A barrier on the curves is the least classical energy at which the two states meet, with the carrier at its band's edge. Tunnelling or a crossing off the line can make a real activation energy far lower, and a repulsive centre's field adds to it. Marcus's is (released − λ)²/4λ, for the mean relaxation energy λ, where the two are within twofold. A capture is inverted if it releases more than the final charge's relaxation energy. Light's energies are vertical ones, between the level and that band's edge. They're given where they lie in the gap and both charges keep the carrier on the defect, and don't show that it glows. A width is at half height, for a Gaussian. It takes one vibration along the line for all those in the cell, and so is narrower than they would give wherever soft and stiff ones both take part. A cross-section is for direct capture by many phonons alone, into one final structure, and is the coefficient over √(3kT/m), with the density-of-states mass. It leaves out capture through excited or hydrogen-like states, other vibrations, Auger capture and light, so a real one can be far larger. The carrier is taken to be in its band, though many oxides trap holes by themselves. A host's atom between the sites, with an empty site beside it, has sometimes just swung aside by about 1 Å, with its bonds whole. A small v is a vacancy.", "notes_with_values_in_HSE06_unless_they_name_another_method": ["In this host HSE06 traps a hole with no defect, about 0.11 eV from its band's edge. So a defect binds one only by as much as its level is deeper than that."], "band_gap_eV": {"HSE06": 5.72, "DD-r²SCAN": 6.58, "HISS": 6.58, "r²SCAN": 4.59}, "level_above_valence_band_eV": {"HSE06": 1.18, "DD-r²SCAN": 1.62, "HISS": 1.69, "r²SCAN": 0.43}, "distance_between_the_minima_u½Å": {"HSE06": 2.8, "DD-r²SCAN": 2.84, "HISS": 2.85, "r²SCAN": 2.71}, "longest_move_of_an_atom_Å": {"HSE06": 0.16, "DD-r²SCAN": 0.16, "HISS": 0.16, "r²SCAN": 0.16}, "part_of_each_relaxation_energy_from_ions_beyond_the_cell_eV": 0.28, "states": [{"charge": 4, "net_spin_μB": 1, "structure_in_HSE06": "One N lies between the sites, with 2 O at 1.33 to 1.34 Å and 3 Hf at 2.34 to 2.75 Å. One O lies between the sites, with 1 N at 1.33 Å, 6 O at 2.24 to 2.84 Å and 2 Hf at 2.28 to 2.29 Å. A 3-fold site of O is empty, 2.34 Å from the N and 1.04 Å from the O. A 3-fold site of O is empty, 1.05 Å from the N and 1.93 Å from the O. The two empty sites are 2.79 Å apart. Those two atoms are 1.33 Å apart.", "relaxation_is_a_rough_one_from_an_extended_curve_in": "r²SCAN", "relaxation_energy_eV": {"HSE06": 1.37, "DD-r²SCAN": 1.44, "HISS": 1.5, "r²SCAN": 1.19}, "phonon_energy_meV": {"HSE06": 36, "DD-r²SCAN": 36, "HISS": 37, "r²SCAN": 35}, "Huang_Rhys_factor": {"HSE06": 34.0, "DD-r²SCAN": 35.0, "HISS": 37.0, "r²SCAN": 29.0}}, {"charge": 3, "net_spin_μB": 0, "structure_in_HSE06": "One N lies 0.92 Å from a 3-fold site of O, with 2 O at 1.43 to 1.46 Å and 3 Hf at 2.20 to 2.69 Å. One O lies between the sites, with 1 N at 1.43 Å, 2 Hf at 2.20 to 2.23 Å and 5 O at 2.36 to 2.79 Å. A 3-fold site of O is empty, 2.44 Å from the N and 1.04 Å from the O. Those two atoms are 1.43 Å apart.", "relaxation_energy_eV": {"HSE06": 1.38, "DD-r²SCAN": 1.44, "HISS": 1.49, "r²SCAN": 1.29}, "phonon_energy_meV": {"HSE06": 34, "DD-r²SCAN": 34, "HISS": 35, "r²SCAN": 33}, "Huang_Rhys_factor": {"HSE06": 36.0, "DD-r²SCAN": 37.0, "HISS": 38.0, "r²SCAN": 33.0}}], "electron_capture": {"reaction": "N_O(+4) + e⁻ → N_O(+3)", "centre": "attractive", "energy_released_eV": {"HSE06": 4.54, "DD-r²SCAN": 4.96, "HISS": 4.89, "r²SCAN": 4.15}, "barrier_on_the_curves_eV": {"DD-r²SCAN": "over 2.5"}, "Marcus's_barrier_eV": {"HSE06": 1.82, "DD-r²SCAN": 2.14, "HISS": 1.92, "r²SCAN": 1.72}, "emitted_light_eV": {"HSE06": 3.16, "DD-r²SCAN": 3.52, "HISS": 3.4, "r²SCAN": 2.87}, "its_width_at_0_K_eV": {"HSE06": 0.58, "DD-r²SCAN": 0.59, "HISS": 0.6, "r²SCAN": 0.56}, "absorbed_light_that_frees_the_carrier_eV": {"DD-r²SCAN": 6.4, "HISS": 6.39}, "doubts_on_the_cross_section": "In HSE06 the capture releases over three times its relaxation energy, where one vibration gives far too little, and other routes usually take over. An attractive centre often captures much faster through its hydrogen-like states.", "direct_multiphonon_cross_section_at_300_K_cm²": {"HSE06": "under 1e-24", "DD-r²SCAN": "under 1e-24", "HISS": "under 1e-24", "r²SCAN": "under 1e-24"}, "in_HSE06": {"coupling_eV_per_u½Å": 0.0076, "coupling_taken_at": "N_O(+3)", "Sommerfeld_factor_at_300_K": 42.0}}, "hole_capture": {"reaction": "N_O(+3) + h⁺ → N_O(+4)", "centre": "repulsive", "energy_released_eV": {"HSE06": 1.18, "DD-r²SCAN": 1.62, "HISS": 1.69, "r²SCAN": 0.43}, "barrier_rests_on_an_extended_curve_in": "DD-r²SCAN", "barrier_on_the_curves_eV": {"HSE06": 0.01, "DD-r²SCAN": 0.01, "HISS": 0.01}, "Marcus's_barrier_eV": {"HSE06": 0.01, "DD-r²SCAN": 0.01, "HISS": 0.01, "r²SCAN": 0.13}, "emitted_light_eV": {"DD-r²SCAN": 0.18, "HISS": 0.18}, "absorbed_light_that_frees_the_carrier_eV": {"HSE06": 2.56, "DD-r²SCAN": 3.06, "HISS": 3.18, "r²SCAN": 1.72}, "no_cross_section": "No usable electron–phonon coupling was obtained."}, "agreement_between_methods": {"the_level_lies": {"in the gap's lower half": "HSE06, DD-r²SCAN, HISS and r²SCAN"}, "the_lower_barrier_on_the_curves_is": {"the hole's": "HSE06, DD-r²SCAN, HISS and r²SCAN"}, "the_electron's_capture_is": {"inverted": "HSE06, DD-r²SCAN, HISS and r²SCAN"}, "the_hole's_capture_is": {"not inverted": "HSE06 and r²SCAN", "inverted": "DD-r²SCAN and HISS"}, "range_of_λ_among_the_hybrids_as_percent_of_its_mean": 9}, "atoms_in_HSE06": {"orbital_that_takes_the_carrier": "By Löwdin's projections at x = 0.5 and one k-point, which can make like atoms differ, it has 44% on N1 (mostly p), 18% on O1 (mostly p), 13% on O2 (mostly p) and 7% on Hf4 (mostly d), and 1% on the half of the atoms that is furthest from the defect.", "bonds_and_near_distances_that_change_most_Å_from_+4_to_+3": ["Hf1–N1 2.524 → 2.357", "Hf6–O2 2.643 → 2.479", "Hf4–N1 2.340 → 2.203", "O1–O2 2.24 → 2.36", "Hf4–O1 3.091 → 2.975", "O2–N1 1.342 → 1.456", "N1–O1 1.327 → 1.431"], "columns": "atom | place at x = 0, in Å from the defect's middle | move to x = 1, in Å | moments at x = 0 and 1, in μB | Bader charges likewise", "nearest_atoms": ["N1 | -0.15 0.20 -0.85 | 0.02 -0.12 -0.10 | 0.46 0.00 | 0.08 -0.30", "O1 | -0.06 0.33 0.47 | 0.00 -0.04 -0.01 | 0.19 0.00 | -0.81 -0.92", "O2 | -0.34 1.35 -1.51 | -0.01 -0.01 -0.12 | 0.17 0.00 | -0.82 -0.93", "Hf1 | -1.55 -1.82 -1.43 | 0.03 0.05 0.01 | 0.03 0.00 | 2.74 2.74", "Hf2 | -2.00 1.32 1.19 | 0.06 -0.04 -0.04 | 0.02 0.00 | 2.77 2.78", "Hf3 | 1.19 -1.55 0.81 | -0.01 0.05 -0.01 | 0.01 0.00 | 2.74 2.75", "O3 | 1.97 -0.29 2.35 | 0.02 0.01 0.02 | 0.00 0.00 | -1.41 -1.41", "Hf4 | 1.81 0.86 -1.93 | -0.09 -0.02 0.08 | 0.05 0.00 | 2.72 2.71", "Hf5 | 0.69 0.92 3.52 | 0.00 0.00 0.00 | 0.00 0.00 | 2.76 2.75", "O4 | 2.53 -0.30 -0.29 | 0.05 0.02 0.04 | 0.01 0.00 | -1.41 -1.40", "O5 | -1.06 1.80 3.00 | 0.01 -0.01 -0.01 | 0.00 0.00 | -1.36 -1.36", "O6 | -0.62 -2.30 0.43 | 0.01 -0.03 0.01 | 0.00 0.00 | -1.36 -1.36", "O7 | -2.56 -0.21 -0.20 | -0.04 -0.01 0.00 | 0.01 0.00 | -1.39 -1.39", "O8 | 0.73 0.10 -3.52 | 0.01 0.00 -0.06 | 0.00 0.00 | -1.37 -1.37", "Hf6 | -0.99 1.14 -4.06 | 0.01 0.00 0.04 | 0.00 0.00 | 2.78 2.78"]}, "curves_in_HSE06": {"columns": "x | Q in u½Å | the cell's energy in eV above its own minimum, of N_O(+4) | of N_O(+3). Brackets mark a point that the curve leaves out, as one charge's electrons are changing their state there or before it, and a dash one that wasn't obtained.", "points": ["-1.40 | -3.93 | 2.612 | 6.403", "-1.04 | -2.93 | 1.411 | 4.646", "-0.70 | -1.95 | 0.611 | 3.191", "-0.35 | -0.98 | 0.148 | 2.005", "0.00 | 0.00 | 0.000 | 1.097", "0.25 | 0.70 | 0.073 | 0.615", "0.50 | 1.40 | 0.285 | 0.272", "0.75 | 2.10 | 0.627 | 0.068", "1.00 | 2.80 | 1.086 | 0.000", "1.36 | 3.81 | (1.833) | 0.138", "1.75 | 4.90 | – | 0.598", "2.15 | 6.03 | – | 1.397", "2.57 | 7.21 | – | 2.595"]}, "host_crystal": {"primitive_cell_Å": ["5.1136 0.0000 -0.0068", "0.0000 5.1816 0.0000", "-0.8647 0.0000 5.2237"], "supercell_matrix": [[-1, 2, -1], [1, 2, 1], [2, -1, -1]], "nearest_image_Å": 12.4, "means_over_directions_in_r²SCAN": {"optical_permittivity": 4.55, "static_permittivity": 17.6, "mean_longitudinal_optical_phonon_meV": 83}, "masses_of_one_band_and_valley_in_HSE06": {"electron": {"density_of_states": 1.6, "harmonic_mean": 1.3}, "hole": {"density_of_states": 3.1, "harmonic_mean": 2.7}}}, "notes_on_the_results": {"notes_with_values_in_HSE06_unless_they_name_another_method": ["This N_O(+4) lies 0.15 eV above the lowest that was found at that charge, and so is metastable. The level between the two charges' lowest states is at 1.33 eV from the valence band's edge.", "In N_O(+4), N has left its site.", "N_O(+3) is never the lowest charge (a negative U), by at least 0.06 eV: +4 and +2 are equal at 1.27 eV from the valence band's edge."]}, "run_times": ["HSE06 relaxation and search for lower electronic states in our DFT code, 4 runs (144 atoms): 29 to 35 s each on one H100.", "HSE06 in our DFT code: both charges' relaxations, the points of both curves, and the searches for lower electronic states (144 atoms): 202 s on one H100.", "HSE06 relaxation of the perfect supercell, and band edges in the primitive cell, in our DFT code (144 atoms): 19 s on one H200.", "HSE06 electron–phonon couplings with the band edges in our DFT code (144 atoms): 158 s on one H100.", "DD-r²SCAN in our DFT code: both charges' relaxations, the points of both curves, and the searches for lower electronic states (144 atoms): 267 s on one H100.", "DD-r²SCAN relaxation of the perfect supercell, and band edges in the primitive cell, in our DFT code (144 atoms): 17 s on one H200.", "HISS in our DFT code: both charges' relaxations, the points of both curves, and the searches for lower electronic states (144 atoms): 271 s on one H100.", "HISS relaxation of the perfect supercell, and band edges in the primitive cell, in our DFT code (144 atoms): 49 s on one H200.", "r²SCAN in our DFT code: both charges' relaxations, the points of both curves, and the searches for lower electronic states (144 atoms): 1,042 s on 32 vCPUs (Intel Xeon).", "r²SCAN relaxation of the perfect supercell, and band edges in the primitive cell, in our DFT code (144 atoms): 20 s on 32 vCPUs (AMD EPYC)."]}